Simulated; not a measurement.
{"formula": "Y3GaS6", "space_group": "Cmc2_1", "property": "piezoelectric response", "method": {"name": "r²SCAN, from the Berry phases and stresses of strained cells, the Born charges and the vibrations at Γ, at 0 K", "program": "dft", "known_error": "In our tests of r²SCAN on three crystals like wurtzite, d₃₃ was 2 to 20% from the measured one, and a soft crystal's coefficients, or those whose electrons' and atoms' parts largely cancel, can be much further off."}, "notes": ["The coefficients are the independent ones of one domain, in Voigt's notation, with x along a and y in the plane of a and b. e is for a held strain, and d for a free crystal.", "The remaining notes are on the crystal's structure and ground state.", "The gap in r²SCAN is typically 20 to 30% too narrow, by our tests."], "caution": "Some of these results are doubtful; see the notes after them.", "values": {"largest_longitudinal_e_C_per_m2": 0.11, "largest_longitudinal_d_pC_per_N": 1.4, "largest_shear_d_pC_per_N": 2.9, "size_of_hydrostatic_d_pC_per_N": 1.1, "largest_longitudinal_g_mV_m_per_N": 12.6, "largest_thickness_coupling_k2_percent": 0.1, "largest_shear_thickness_coupling_k2_percent": 0.3, "largest_clamped_film_e31f_C_per_m2": 0.23, "largest_harvesting_figure_GPa": 0.5, "e_C_per_m2": {"e15": 0.06, "e24": -0.03, "e31": -0.09, "e32": -0.2, "e33": 0.11}, "d_pC_per_N": {"d15": 2.2, "d24": -1.1, "d31": -0.5, "d32": -2.0, "d33": 1.4}, "elastic_constants_GPa": {"C11": 140, "C12": 37.5, "C13": 43.7, "C22": 115, "C23": 35.5, "C33": 141, "C44": 25.4, "C55": 27.0, "C66": 24.8}}, "structure": {"cell": {"a": 10.694, "b": 13.287, "c": 6.451}, "sites": [["Y", "4a", 0, 0.0984, 0], ["Y", "8b", 0.185, 0.4002, 0.0875], ["Ga", "4a", 0, 0.2996, 0.6251], ["S", "4a", 0, 0.2832, 0.2758], ["S", "4a", 0, 0.459, 0.7691], ["S", "8b", 0.1626, 0.03, 0.2928], ["S", "8b", 0.1647, 0.2331, 0.8025]], "relaxed_in": "r²SCAN", "starting_structure": "a calculated one from the Materials Project"}, "ground_state": {"method": "r²SCAN", "program": "dft", "energy_above_hull_meV_per_atom": 0, "magnetic_order": "none"}, "notes_on_the_results": {"notes": ["The longitudinal e is largest in size along c, at +0.11 C/m². Of that, +0.29 comes from the electrons with the atoms held, and −0.18 from the atoms' shifts, to which the vibration at 337 cm⁻¹ (81% S and 12% Ga, by kinetic energy) gives −0.15.", "A plate's most nearly longitudinal thickness vibration has a coupling k² of up to 0.1%, with the plate's normal along c. Along it, the static permittivity with the cell held is 12.7, and the stiffness against stretching is 141 GPa. A shear thickness vibration's k² is up to 0.3%, with the normal along (x, y, z) = (0.00, 0.55, 0.83). Its motion is along (x, y, z) = (0.00, 0.92, −0.40), with an e of 0.12 C/m² in size and a stiffness at zero field of 40.6 GPa. The static permittivity along that normal is 12.6.", "In a film that its substrate holds in the plane, the transverse coefficient e₃₁,f, which is the charge on its faces for a stretch in the plane, is up to 0.23 C/m² in size, with the film's normal along c. With that normal, e₃₁,f is −0.23 C/m² for a stretch along (x, y, z) = (0.00, 1.00, 0.00), against −0.12 for one across that. Of the −0.23, −0.21 comes from the electrons with the atoms held, and −0.02 from the atoms' shifts. The harvesting figure e₃₁,f²/ε is up to 0.5 GPa, with the normal along c, where the film's relative permittivity is 12.7.", "In size, the largest longitudinal d is 1.4 pC/N, along c. The largest voltage coefficient g of a plate with electrodes on its faces, which is d over the free crystal's permittivity, both along its normal, is 12.6 mV m/N, along c. The largest shear coefficient of any cut is 2.9 pC/N in size, with the field along (x, y, z) = (0.00, 0.54, 0.84), and the shear in a plane that contains the field. The hydrostatic coefficient, which is the polarisation that an equal pressure on all sides gives, is 1.1 pC/N in size. For a field along the polar axis, in whichever sense gives the larger result, the least of the three principal strain coefficients is −1.4 pC/N.", "The electrons' and the atoms' parts largely cancel, so e and the figures that follow from it are rough."]}, "run_times": {"this_property": ["r²SCAN DFPT Γ-point phonons, permittivity and Born charges with their ground state (20 atoms, 48 k-points, further k-points of its own for the field's response): 91 s on 16 vCPUs (AMD EPYC).", "r²SCAN single point with Berry-phase polarisation, 7 runs (20 atoms, 36 k-points): 74 to 89 s each on 4 vCPUs (AMD EPYC), summing to 9.7 min.", "Together these used 63 vCPU-minutes."]}}